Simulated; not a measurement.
{"series": "Ions by the loss of X from MnCpX, in the gas", "what_changes": "the ligand X", "about": "These values are gathered from the members' own records, and the series may have further members that aren't given here. A pair of members is compared in the methods that have both. The methods disagree on it if two put it in opposite orders, each by more than any stated margin, and it's otherwise too close to tell if one is within that margin. Signs are counted likewise. A percentage is null where the mean size is within the margin. Agreement between methods doesn't show that they're right.", "quantities": [{"quantity": "the threshold at 0 K of dissociative attachment, with the electron on what is lost, in eV", "methods_and_checks": ["A threshold is the least energy that an electron has to bring for the parts at rest, with no barrier or resonance calculated, and a negative one means that the step gives out energy. Single points in PySCF, in a triple-zeta basis with diffuse functions (quadruple zeta for CCSD(T)), on ωB97X-D3(BJ) structures, with a shared spin–orbit shift and, unless the value is vertical, zero-point energy. A member may never have been made. Each ion has the lowest form that any start reached. Other isomers weren't searched for, and may lie lower. Thresholds of attachment aren't checked against measurements."], "members": [{"member": "e⁻ + MnCp2 → MnCp + Cp⁻ (X = Cp)", "note": "The methods disagree on the spin of MnCp2: the sextet is lower in PBE0-D3(BJ) and B2GP-PLYP-D3(BJ), by up to 0.29 eV. The relaxed MnCp2 is taken as the doublet in every method. CCSD(T) is unsure, since its triples move it by 1.03 eV for this value.", "ωB97M-V": 1.27, "PBE0-D3(BJ)": 0.77, "r²SCAN-D4": 1.23, "B2GP-PLYP-D3(BJ)": 0.95, "CCSD(T)": 1.22}, {"member": "e⁻ + MnCpF → MnCp + F⁻ (X = F)", "ωB97M-V": 2.23, "PBE0-D3(BJ)": 2.1, "r²SCAN-D4": 2.1, "B2GP-PLYP-D3(BJ)": 2.09, "CCSD(T)": 2.13}, {"member": "e⁻ + MnCp(NH2) → MnCp + NH2⁻ (X = NH2, amido)", "ωB97M-V": 2.72, "PBE0-D3(BJ)": 2.63, "r²SCAN-D4": 2.55, "B2GP-PLYP-D3(BJ)": 2.6, "CCSD(T)": 2.58}, {"member": "e⁻ + MnCp(OH) → MnCp + OH⁻ (X = OH, hydroxo)", "ωB97M-V": 2.55, "PBE0-D3(BJ)": 2.45, "r²SCAN-D4": 2.41, "B2GP-PLYP-D3(BJ)": 2.41, "CCSD(T)": 2.43}], "agreement": {"margin": 0.05, "all methods": {"on_each_member's_sign": {"agree": 4, "disagree": 0}, "on_each_pair's_order": {"agree": 6, "disagree": 0}}, "PBE0-D3(BJ) against ωB97M-V": {"on_each_member's_sign": {"agree": 4, "disagree": 0}, "on_each_pair's_order": {"agree": 6, "disagree": 0}, "mean_difference": -0.205, "mean_absolute_difference_as_percent_of_the_mean_size": 9.4, "mean_absolute_difference_in_changes_between_members_as_percent_of_their_mean_size": 27.0}, "r²SCAN-D4 against ωB97M-V": {"on_each_member's_sign": {"agree": 4, "disagree": 0}, "on_each_pair's_order": {"agree": 6, "disagree": 0}, "mean_difference": -0.12, "mean_absolute_difference_as_percent_of_the_mean_size": 5.5, "mean_absolute_difference_in_changes_between_members_as_percent_of_their_mean_size": 8.6}, "B2GP-PLYP-D3(BJ) against ωB97M-V": {"on_each_member's_sign": {"agree": 4, "disagree": 0}, "on_each_pair's_order": {"agree": 6, "disagree": 0}, "mean_difference": -0.18, "mean_absolute_difference_as_percent_of_the_mean_size": 8.2, "mean_absolute_difference_in_changes_between_members_as_percent_of_their_mean_size": 12.8}, "CCSD(T) against ωB97M-V": {"on_each_member's_sign": {"agree": 4, "disagree": 0}, "on_each_pair's_order": {"agree": 6, "disagree": 0}, "mean_difference": -0.102, "mean_absolute_difference_as_percent_of_the_mean_size": 4.7, "mean_absolute_difference_in_changes_between_members_as_percent_of_their_mean_size": 6.2}}}, {"quantity": "the threshold at 0 K of dissociative ionisation, in eV", "methods_and_checks": ["A threshold is the least energy that an electron has to bring for the parts at rest, with no barrier or resonance calculated, and a negative one means that the step gives out energy. Single points in PySCF, in a triple-zeta basis with diffuse functions (quadruple zeta for CCSD(T)), on ωB97X-D3(BJ) structures, with a shared spin–orbit shift and, unless the value is vertical, zero-point energy. A member may never have been made. Each ion has the lowest form that any start reached. Other isomers weren't searched for, and may lie lower. The check that follows covers only the members that are marked as within it. On 16 measured thresholds of dissociative ionisation (of halomethanes, three hydrides and three carbonyls), ωB97M-V is off by a mean of 0.25 eV (2.1%), which passes the limit of 3% that was set beforehand, as do its trends."], "members": [{"member": "e⁻ + MnCp2 → MnCp⁺ + Cp + 2 e⁻ (X = Cp)", "note": "The methods disagree on the spin of MnCp2: the sextet is lower in PBE0-D3(BJ) and B2GP-PLYP-D3(BJ), by up to 0.29 eV. The relaxed MnCp2 is taken as the doublet in every method. CCSD(T) is unsure, since its triples move it by 1.17 eV for this value.", "ωB97M-V": 9.65, "PBE0-D3(BJ)": 9.22, "r²SCAN-D4": 9.78, "B2GP-PLYP-D3(BJ)": 9.52, "CCSD(T)": 9.85}, {"member": "e⁻ + MnCpF → MnCp⁺ + F + 2 e⁻ (X = F)", "ωB97M-V": 12.17, "PBE0-D3(BJ)": 12.04, "r²SCAN-D4": 12.26, "B2GP-PLYP-D3(BJ)": 12.18, "CCSD(T)": 12.28}, {"member": "e⁻ + MnCp(NH2) → MnCp⁺ + NH2 + 2 e⁻ (X = NH2, amido)", "ωB97M-V": 10.0, "PBE0-D3(BJ)": 9.89, "r²SCAN-D4": 9.95, "B2GP-PLYP-D3(BJ)": 9.98, "CCSD(T)": 10.11}, {"member": "e⁻ + MnCp(OH) → MnCp⁺ + OH + 2 e⁻ (X = OH, hydroxo)", "ωB97M-V": 10.86, "PBE0-D3(BJ)": 10.75, "r²SCAN-D4": 10.89, "B2GP-PLYP-D3(BJ)": 10.89, "CCSD(T)": 11.02}], "agreement": {"margin": 0.05, "all methods": {"on_each_member's_sign": {"agree": 4, "disagree": 0}, "on_each_pair's_order": {"agree": 6, "disagree": 0}}, "PBE0-D3(BJ) against ωB97M-V": {"on_each_member's_sign": {"agree": 4, "disagree": 0}, "on_each_pair's_order": {"agree": 6, "disagree": 0}, "mean_difference": -0.195, "mean_absolute_difference_as_percent_of_the_mean_size": 1.8, "mean_absolute_difference_in_changes_between_members_as_percent_of_their_mean_size": 11.6}, "r²SCAN-D4 against ωB97M-V": {"on_each_member's_sign": {"agree": 4, "disagree": 0}, "on_each_pair's_order": {"agree": 6, "disagree": 0}, "mean_difference": 0.05, "mean_absolute_difference_as_percent_of_the_mean_size": 0.7, "mean_absolute_difference_in_changes_between_members_as_percent_of_their_mean_size": 7.1}, "B2GP-PLYP-D3(BJ) against ωB97M-V": {"on_each_member's_sign": {"agree": 4, "disagree": 0}, "on_each_pair's_order": {"agree": 6, "disagree": 0}, "mean_difference": -0.0275, "mean_absolute_difference_as_percent_of_the_mean_size": 0.4, "mean_absolute_difference_in_changes_between_members_as_percent_of_their_mean_size": 6.1}, "CCSD(T) against ωB97M-V": {"on_each_member's_sign": {"agree": 4, "disagree": 0}, "on_each_pair's_order": {"agree": 6, "disagree": 0}, "mean_difference": 0.145, "mean_absolute_difference_as_percent_of_the_mean_size": 1.4, "mean_absolute_difference_in_changes_between_members_as_percent_of_their_mean_size": 3.8}}}, {"quantity": "the threshold at 0 K of dissociative attachment, with the electron on what remains, in eV", "methods_and_checks": ["A threshold is the least energy that an electron has to bring for the parts at rest, with no barrier or resonance calculated, and a negative one means that the step gives out energy. Single points in PySCF, in a triple-zeta basis with diffuse functions (quadruple zeta for CCSD(T)), on ωB97X-D3(BJ) structures, with a shared spin–orbit shift and, unless the value is vertical, zero-point energy. A member may never have been made. Each ion has the lowest form that any start reached. Other isomers weren't searched for, and may lie lower. Thresholds of attachment aren't checked against measurements."], "members": [{"member": "e⁻ + MnCp2 → MnCp⁻ + Cp (X = Cp)", "note": "The methods disagree on the spin of MnCp2: the sextet is lower in PBE0-D3(BJ) and B2GP-PLYP-D3(BJ), by up to 0.29 eV. The relaxed MnCp2 is taken as the doublet in every method. CCSD(T) is unsure, since its triples move it by 1.07 eV for this value.", "ωB97M-V": 2.28, "PBE0-D3(BJ)": 1.98, "r²SCAN-D4": 2.61, "B2GP-PLYP-D3(BJ)": 2.03, "CCSD(T)": 2.4}, {"member": "e⁻ + MnCpF → MnCp⁻ + F (X = F)", "ωB97M-V": 4.8, "PBE0-D3(BJ)": 4.8, "r²SCAN-D4": 5.08, "B2GP-PLYP-D3(BJ)": 4.68, "CCSD(T)": 4.84}, {"member": "e⁻ + MnCp(NH2) → MnCp⁻ + NH2 (X = NH2, amido)", "ωB97M-V": 2.63, "PBE0-D3(BJ)": 2.65, "r²SCAN-D4": 2.78, "B2GP-PLYP-D3(BJ)": 2.48, "CCSD(T)": 2.67}, {"member": "e⁻ + MnCp(OH) → MnCp⁻ + OH (X = OH, hydroxo)", "ωB97M-V": 3.49, "PBE0-D3(BJ)": 3.5, "r²SCAN-D4": 3.72, "B2GP-PLYP-D3(BJ)": 3.39, "CCSD(T)": 3.57}], "agreement": {"margin": 0.05, "all methods": {"on_each_member's_sign": {"agree": 4, "disagree": 0}, "on_each_pair's_order": {"agree": 6, "disagree": 0}}, "PBE0-D3(BJ) against ωB97M-V": {"on_each_member's_sign": {"agree": 4, "disagree": 0}, "on_each_pair's_order": {"agree": 6, "disagree": 0}, "mean_difference": -0.0675, "mean_absolute_difference_as_percent_of_the_mean_size": 2.5, "mean_absolute_difference_in_changes_between_members_as_percent_of_their_mean_size": 11.5}, "r²SCAN-D4 against ωB97M-V": {"on_each_member's_sign": {"agree": 4, "disagree": 0}, "on_each_pair's_order": {"agree": 6, "disagree": 0}, "mean_difference": 0.248, "mean_absolute_difference_as_percent_of_the_mean_size": 7.5, "mean_absolute_difference_in_changes_between_members_as_percent_of_their_mean_size": 7.0}, "B2GP-PLYP-D3(BJ) against ωB97M-V": {"on_each_member's_sign": {"agree": 4, "disagree": 0}, "on_each_pair's_order": {"agree": 6, "disagree": 0}, "mean_difference": -0.155, "mean_absolute_difference_as_percent_of_the_mean_size": 4.7, "mean_absolute_difference_in_changes_between_members_as_percent_of_their_mean_size": 5.7}, "CCSD(T) against ωB97M-V": {"on_each_member's_sign": {"agree": 4, "disagree": 0}, "on_each_pair's_order": {"agree": 6, "disagree": 0}, "mean_difference": 0.07, "mean_absolute_difference_as_percent_of_the_mean_size": 2.1, "mean_absolute_difference_in_changes_between_members_as_percent_of_their_mean_size": 3.3}}}]}